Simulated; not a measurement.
{"formula": "Bi2O2Se", "space_group": "C2/c", "property": "point defect", "of": {"defect": "Sn on Bi's site"}, "method": {"name": "HSE06 supercell at one k-point, with the atoms held where r²SCAN+rVV10 left them after a search in PBEsol, and corrected for its size", "program": "VASP 6.6.1, with our DFT code for the band gap and the permittivities, and pydefect 0.10.1 for the correction"}, "notes": ["Charges from +1 to −1 were calculated, in a supercell of 50 atoms whose images lie 9.7 Å apart. There, at one mean-value k-point, away from Γ, VASP relaxed nine defect structures with PBEsol, and then, with r²SCAN+rVV10, the best at each charge that the defect held. A relaxation stops, often at its first step in the second functional, once it is predicted to gain under 4 meV more in the first or 8 meV in the second, and that gain is counted. One that runs out of steps may have up to 50 meV left. The size correction (after Kumagai and Oba) uses a static permittivity of 26 to 99 by axis.", "Only the nearest neighbours are listed, so longer bonds may be left out.", "The remaining notes are on the crystal's structure and ground state.", "Without spin–orbit coupling, the gap in r²SCAN+rVV10 of a compound of Pb, Bi or Po can be far wider than the real one, as it is in PbTe and Bi₂Te₃.", "With spin–orbit coupling a gap in r²SCAN+rVV10 is usually too narrow, so it needn't be nearer the real one than the gap without."], "caution": "The crystal's structure or ground state is in some doubt; see the notes after the results.", "values": {"host_band_gap_eV": 1.61, "stable_charges": [1, -1], "transition_levels": [{"charges": "+1/-1", "above_valence_band_eV": 1.19, "below_conduction_band_eV": 0.42}]}, "structure": {"cell": {"a": 9.985, "b": 6.789, "c": 6.963, "beta": 123.51}, "sites": [["Bi", "8f", 0.1355, 0.1845, 0.1679], ["O", "8f", 0.1146, 0.0965, 0.4808], ["Se", "4e", 0, 0.576, 0.25]], "relaxed_in": "r²SCAN+rVV10", "starting_structure": "a calculated one from the Alexandria database"}, "ground_state": {"method": "r²SCAN+rVV10", "program": "our DFT code", "energy_above_hull_meV_per_atom": 127, "magnetic_order": "none"}, "repeats": [{"of": "the study of a defect in HSE06", "report": ["Our DFT code repeated one HSE06 run for each charge that counts, on the structure that was picked from VASP's runs, with its own PAW files. Counting from the valence-band top, it has (+1/−1) at 1.18 eV (1.19 eV). VASP's values are in brackets. The gap, the step from the supercell's k-point to the true valence-band top and the permittivity weren't repeated. Our DFT code's orbitals weren't examined, so VASP's runs decide which states count."], "run_times": {"this_calculation": ["Our DFT code, HSE06 single point, 4 runs (50 atoms, 1 k-point): from 72 s (charged cell) to 1.8 min (spin-polarised) on 16 vCPUs (Intel Xeon), summing to 5.9 min.", "pydefect, finite-size charge corrections, 2 runs: 2 s each on 4 vCPUs.", "Our DFT code, r²SCAN+rVV10 single point with band energies (10 atoms, 100 k-points, bands at 26 k-points): 17 s on 4 vCPUs (Intel Xeon).", "Together these used 95 vCPU-minutes."]}}], "notes_on_the_results": {"notes": ["VASP then ran HSE06 on three of the defect's structures and on the perfect cell, with the atoms held. Those are the states that were stable in r²SCAN or might become so, and the hybrid hasn't tested any other charge. The valence-band top is the perfect cell's highest level, moved by r²SCAN's step from its k-point to the true top, and the gap of 1.6 eV is HSE06's by our DFT code. These values leave out spin–orbit coupling, which narrows the ground state's gap by 0.18 eV.", "As the Fermi level rises through the gap, the defect's charge goes from +1 to −1. (+1/−1) lies 1.19 eV above the valence-band top and 0.42 eV below the conduction-band bottom. It takes more than one electron at once (negative U), and there the charge 0 lies 0.18 eV higher.", "Counting from the valence-band top, the study from r²SCAN+rVV10's energies, in the same gap, has (+1/−1) at 1.16 eV.", "At a charge of −1, it has 4 O at 2.16 to 2.97 Å and 2 Se at 3.07 to 3.37 Å, where Bi had 4 O at 2.19 to 2.77 Å and 2 Se at 2.93 to 3.17 Å. At a charge of +1, it has 4 O at 2.08 to 2.39 Å and 2 Se at 2.66 to 2.86 Å, where Bi had 4 O at 2.19 to 2.77 Å and 2 Se at 2.93 to 3.17 Å (of which 1 Se is now 3.46 Å away).", "The remaining notes are on the crystal's structure and ground state.", "The crystal lies 127 meV per atom above another structure of this formula, one from the Materials Project in space group I4/mmm."], "on_the_method": {"known_error": "Twenty donors' levels were 0.13 eV from measured ones on average, but the eight deeper than 0.1 eV were 0.3 off and the worst 1.2."}}, "run_times": {"this_property": ["Our DFT code, r²SCAN single point, 2 runs (10 atoms): 6 s (48 k-points) and 16 s (6×6×6 k-mesh) on 4 vCPUs (AMD EPYC).", "Our DFT code, r²SCAN single point with band energies, 3 runs (10 atoms, 48 k-points): from 7 s (bands at 48 k-points) to 12 s (bands at 98 k-points) on 4 vCPUs (AMD EPYC), summing to 26 s.", "Our DFT code, HSE06 single point with band energies (10 atoms, 80 k-points, bands at 8 k-points): 2.4 min on 16 vCPUs (AMD EPYC).", "Our DFT code, r²SCAN single point with band energies (10 atoms, 100 k-points, bands at 4 k-points): 19 s on 4 vCPUs (AMD EPYC).", "Our DFT code, r²SCAN DFPT Γ-point phonons, permittivity and Born charges with their ground state (10 atoms, 80 k-points, further k-points of its own for the field's response): 72 s on 16 vCPUs (AMD EPYC).", "pydefect, finite-size charge corrections, 10 runs: 2 to 4 s each on 4 vCPUs, summing to 24 s.", "Its runs, timed or not, include those on the perfect crystal, and the semilocal search for the defect's structures."]}}